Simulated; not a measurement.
{"material": "amorphous SiO₂/largely crystalline HfO₂ with an oxide layer of 50% Ce and 50% Gd", "family": "dipole layers between amorphous silica and largely crystalline hafnia", "design": {"dopant": "Ce", "codopant": "Gd", "share": 50}, "added_cations_1e14_per_cm2": {"Ce": 3.63, "Gd": 3.63}, "method": "Learned potentials made this structure. NEP89 quenched the two films, and PET-MAD relaxed them, and then, with every mass set to 25 u, melted the middle of the stack at 5000 K, held it at 3200 K for 4.5 ps, cooled it to 1400 K in 9 ps and then to 100 K, and relaxed it. r²SCAN in VASP at 420 eV (PAW, Γ point, dipole correction) then relaxed it for up to 12 steps, towards 0.12 eV/Å. Atoms tagged 0 stayed where the potentials put them, and those tagged 2 moved as one body. A threshold shift is the vacuum step of a blank, which is the same stack with a layer of HfO₂, less this stack's. The learned potential is poor for open 4f shells, so it melted Y in place of Gd, and only the DFT relaxation tells the two apart. There Gd is trivalent, with its 4f electrons held in the core, so their levels are left out of the gap. Our DFT code has no PAW file of Eu, Gd or Yb with 4f in the core, so VASP calculated these cells. The undoped ones are our DFT code's.", "check_against_measurements": "This method missed its check: for six elements, differences between mean shifts were 0.32 V off, where 0.25 was allowed and predicting no change gives 0.44. That supports a large change's direction, and not its size. The other quantities are unchecked. No measured shift was compared for Ce. Measured with Gd alone, in other stacks: about −0.35 V from a cap of unknown dose, though +0.11 V without the gate's silicon overlayer (Caraveo-Frescas et al., Applied Physics Letters, 2012).", "limits": "There is no silicon channel, gate metal or fixed charge, and the layer was put at the interface by hand. The potentials have no explicit long-range electrostatics. PET-MAD's energies favour large dipoles more than r²SCAN's do, so it probably exaggerates differences between layers. The slab's free faces can set its gap. The melt's height is fixed by an assumed volume for each oxide, which the added thickness mostly repeats.", "note": "This is one small glass. Its step scatters from glass to glass by 0.6 to 1.2 V, depending on the layer, so only the mean of many is a prediction. A state's shares are of its weight inside VASP's PAW spheres, and another division would give other shares.", "zero_of_the_shifts": "The blank only adds HfO₂ to HfO₂, which should shift nothing, yet its vacuum step lies 0.26 ± 0.05 V from that of the stack with no layer, for an unknown cause. So the zero of these shifts is unsure by about that much, and those from the blank were mostly more negative than the measured ones.", "threshold_shift_of_all_cells_V": {"mean": -0.372, "standard_error": 0.061, "cells": 125, "mean_from_the_stack_with_no_layer": -0.116}, "r2SCAN": {"vacuum_step_hafnia_less_silica_eV": -1.113, "slab_gap_eV": 1.493, "highest_filled_state_shares": {"Si": 0.01, "O": 0.96, "Hf": 0.0, "Gd": 0.02, "Ce": 0.0}, "lowest_empty_state_shares": {"Si": 0.0, "O": 0.01, "Hf": 0.0, "Gd": 0.0, "Ce": 0.99}, "threshold_shift_V": -0.8, "largest_force_left_eV_per_angstrom": 0.126, "dopants": {"Ce": {"effective_coordination_number": 5.3, "oxygen_bond_angstrom": 2.269, "share_of_its_oxygens_on_Si": 0.45, "share_of_its_oxygens_on_Hf": 0.5}, "Gd": {"effective_coordination_number": 5.33, "oxygen_bond_angstrom": 2.302, "share_of_its_oxygens_on_Si": 0.52, "share_of_its_oxygens_on_Hf": 0.43}}, "Si_O_Si_bridges": 40, "oxygens_on_one_Si": 16, "O_O_bonds": 0}, "structure_from_the_learned_potentials": {"cell_angstrom": [10.5, 10.5, 30.0], "elements": "Si Si O O O O Si Si O Si Si Si O O Si O O O O O Si Si Si O Si Si O O Si Si O Si O O O O O Si Si O O O O O O O O O O O Si O Si O O O Si O O O Si O O O O O O O O Si Si O O O O O O O O Hf Hf O Hf Hf O O Hf O O Hf Hf O O O Hf O O O O O O O Hf O O Hf Hf Hf Hf O O Hf Hf O O O Hf Hf O O O O O O Hf O O Hf Hf O O O O Hf O O Hf O O O Hf O Hf O Gd Ce O O Gd O O Gd Ce O Ce O O Gd O Ce O O O O O O", "tags": "0101000101110111110101010110000011101111000110111011010110100001100110101222221122222221122112121212111111122221122122211121221212122111112211111111111111111111111111", "positions_angstrom": [[0.085, 1.847, 6.571], [1.272, 8.446, 9.657], [5.733, 1.923, 9.233], [4.276, 5.178, 11.764], [9.48, 2.924, 5.939], [9.494, 8.159, 6.511], [8.336, 3.964, 6.566], [9.348, 7.43, 11.422], [6.788, 7.422, 6.281], [3.07, 4.194, 11.372], [6.771, 1.644, 10.495], [1.688, 9.886, 12.092], [6.843, 3.628, 5.992], [2.827, 3.279, 12.68], [5.449, 6.272, 11.998], [1.635, 4.968, 11.087], [6.288, 6.065, 13.359], [10.27, 7.832, 19.119], [8.656, 5.58, 6.462], [9.286, 8.007, 12.914], [0.212, 9.227, 6.862], [0.068, 4.549, 11.342], [4.4, 2.756, 8.838], [10.416, 3.699, 12.702], [8.275, 7.118, 6.943], [6.882, 7.497, 9.757], [2.038, 9.546, 10.54], [4.267, 8.167, 5.499], [3.259, 9.254, 6.25], [3.869, 7.798, 8.618], [1.657, 8.867, 6.138], [5.261, 3.991, 6.253], [4.219, 9.36, 14.134], [8.001, 8.171, 10.801], [4.548, 7.65, 12.158], [4.216, 2.88, 5.628], [2.8, 0.501, 12.577], [3.857, 0.411, 13.87], [8.332, 9.027, 16.006], [3.525, 3.337, 10.065], [1.594, 2.156, 6.022], [10.28, 0.24, 6.375], [2.362, 7.375, 9.046], [6.415, 6.222, 10.67], [2.069, 8.524, 12.928], [8.092, 7.309, 8.563], [8.321, 1.813, 9.905], [0.251, 0.081, 12.294], [6.289, 2.761, 11.632], [3.715, 9.208, 7.82], [6.282, 2.376, 13.236], [5.385, 8.132, 9.42], [5.203, 6.975, 6.178], [6.452, 6.152, 16.423], [8.313, 3.641, 8.147], [5.21, 1.163, 13.512], [6.594, 7.371, 17.419], [0.012, 2.103, 8.172], [0.164, 7.726, 10.551], [4.516, 6.73, 7.618], [3.172, 1.799, 6.299], [5.078, 5.465, 5.553], [3.427, 1.845, 7.91], [9.474, 5.795, 11.611], [10.083, 3.743, 10.052], [3.462, 0.288, 5.742], [4.916, 3.97, 7.865], [2.909, 1.028, 15.03], [6.897, 0.233, 11.225], [9.313, 2.744, 9.04], [3.577, 8.052, 13.405], [0.502, 9.185, 8.48], [2.716, 1.001, 18.656], [4.291, 4.233, 22.688], [1.815, 2.478, 24.446], [4.624, 5.983, 24.5], [9.874, 2.476, 24.5], [1.815, 5.98, 24.446], [6.869, 8.832, 16.763], [9.482, 5.922, 19.135], [3.181, 9.48, 22.973], [7.064, 9.481, 24.444], [5.769, 7.729, 24.074], [0.517, 4.225, 24.075], [4.291, 0.731, 22.689], [1.763, 7.73, 22.487], [0.516, 7.726, 24.074], [9.383, 9.71, 17.052], [8.882, 4.094, 15.411], [0.52, 0.726, 24.075], [8.432, 9.479, 22.972], [8.158, 4.229, 18.9], [5.564, 6.002, 20.474], [9.544, 0.727, 22.688], [4.189, 2.513, 19.232], [7.014, 7.726, 22.487], [5.321, 4.166, 18.759], [1.815, 9.478, 24.446], [0.378, 5.926, 20.605], [7.065, 5.982, 24.447], [9.728, 2.382, 17.175], [2.875, 9.522, 20.719], [6.74, 4.247, 20.341], [2.078, 9.319, 16.79], [8.107, 2.51, 20.862], [1.41, 7.769, 20.401], [1.504, 4.2, 20.401], [3.18, 5.982, 22.973], [5.766, 0.729, 24.075], [4.623, 9.479, 24.5], [7.061, 2.478, 24.444], [3.99, 5.834, 18.985], [9.427, 9.649, 19.165], [9.874, 5.977, 24.497], [1.764, 4.229, 22.49], [3.495, 5.841, 16.917], [8.43, 2.476, 22.974], [8.431, 5.977, 22.972], [4.621, 2.482, 24.501], [8.124, 9.378, 20.74], [2.811, 4.107, 18.889], [5.288, 7.569, 18.414], [9.541, 4.225, 22.689], [8.145, 6.018, 20.843], [3.181, 2.481, 22.972], [7.013, 0.728, 22.488], [0.174, 0.732, 18.848], [5.766, 4.23, 24.076], [9.382, 2.485, 19.232], [7.011, 4.231, 22.49], [5.611, 2.496, 20.681], [1.764, 0.731, 22.488], [9.542, 7.728, 22.686], [6.69, 7.666, 20.41], [8.084, 0.814, 18.924], [0.217, 6.082, 17.401], [6.656, 0.708, 20.324], [2.898, 5.929, 20.798], [4.292, 7.731, 22.686], [9.874, 9.477, 24.499], [1.557, 0.751, 20.405], [0.372, 2.465, 20.673], [0.063, 4.204, 16.532], [5.629, 9.388, 20.37], [8.396, 1.737, 15.566], [1.884, 7.12, 16.408], [2.931, 2.438, 20.863], [8.055, 10.078, 14.819], [8.48, 10.246, 12.632], [0.4, 5.733, 14.948], [7.76, 7.246, 18.608], [5.018, 5.318, 15.089], [8.948, 5.935, 14.232], [7.796, 1.789, 13.48], [1.252, 2.251, 13.651], [8.803, 7.546, 15.585], [0.375, 9.587, 20.683], [4.017, 9.522, 18.804], [0.134, 4.124, 18.789], [1.241, 0.777, 16.714], [5.94, 3.464, 14.371], [10.414, 1.091, 14.924], [2.634, 7.544, 18.792], [3.437, 6.864, 14.483], [5.307, 0.883, 18.731], [1.492, 3.105, 15.781]]}, "structure_after_r2SCAN": {"cell_angstrom": [10.5, 10.5, 30.0], "elements": "Si Si O O O O Si Si O Si Si Si O O Si O O O O O Si Si Si O Si Si O O Si Si O Si O O O O O Si Si O O O O O O O O O O O Si O Si O O O Si O O O Si O O O O O O O O Si Si O O O O O O O O Hf Hf O Hf Hf O O Hf O O Hf Hf O O O Hf O O O O O O O Hf O O Hf Hf Hf Hf O O Hf Hf O O O Hf Hf O O O O O O Hf O O Hf Hf O O O O Hf O O Hf O O O Hf O Hf O Gd Ce O O Gd O O Gd Ce O Ce O O Gd O Ce O O O O O O", "tags": "0101000101110111110101010110000011101111000110111011010110100001100110101222221122222221122112121212111111122221122122211121221212122111112211111111111111111111111111", "positions_angstrom": [[0.085, 1.847, 6.571], [1.256, 8.418, 9.649], [5.733, 1.923, 9.233], [4.335, 5.033, 11.882], [9.48, 2.924, 5.939], [9.494, 8.159, 6.511], [8.336, 3.964, 6.566], [9.38, 7.298, 11.431], [6.788, 7.422, 6.281], [3.115, 4.08, 11.444], [6.775, 1.569, 10.468], [1.756, 9.754, 12.128], [6.843, 3.628, 5.992], [2.882, 3.111, 12.717], [5.53, 6.126, 11.999], [1.686, 4.872, 11.194], [6.42, 5.891, 13.326], [10.337, 7.541, 19.152], [8.656, 5.58, 6.462], [9.368, 7.845, 12.933], [0.212, 9.227, 6.862], [0.122, 4.424, 11.383], [4.4, 2.756, 8.838], [10.442, 3.558, 12.73], [8.275, 7.118, 6.943], [6.876, 7.434, 9.762], [2.047, 9.482, 10.556], [4.267, 8.167, 5.499], [3.259, 9.254, 6.25], [3.869, 7.798, 8.618], [1.657, 8.867, 6.138], [5.261, 3.991, 6.253], [4.288, 9.189, 14.178], [7.995, 8.029, 10.87], [4.647, 7.511, 12.193], [4.216, 2.88, 5.628], [2.881, 0.347, 12.624], [3.919, 0.244, 13.923], [8.497, 8.833, 16.005], [3.54, 3.311, 10.083], [1.594, 2.156, 6.022], [10.28, 0.24, 6.375], [2.362, 7.375, 9.046], [6.408, 6.106, 10.611], [2.152, 8.369, 12.921], [8.092, 7.309, 8.563], [8.322, 1.804, 9.898], [0.321, -0.063, 12.366], [6.293, 2.63, 11.67], [3.715, 9.208, 7.82], [6.371, 2.181, 13.242], [5.384, 8.092, 9.444], [5.203, 6.975, 6.178], [6.64, 5.922, 16.341], [8.313, 3.641, 8.147], [5.28, 1.004, 13.592], [6.722, 7.104, 17.4], [0.012, 2.103, 8.172], [0.143, 7.665, 10.516], [4.516, 6.73, 7.618], [3.172, 1.799, 6.299], [5.078, 5.465, 5.553], [3.427, 1.845, 7.91], [9.542, 5.675, 11.635], [10.128, 3.698, 10.056], [3.462, 0.288, 5.742], [4.916, 3.97, 7.865], [2.958, 0.833, 15.085], [6.913, 0.128, 11.145], [9.313, 2.744, 9.04], [3.649, 7.889, 13.426], [0.502, 9.185, 8.48], [2.771, 0.74, 18.639], [4.331, 3.934, 22.662], [1.855, 2.178, 24.42], [4.664, 5.683, 24.474], [9.913, 2.176, 24.474], [1.855, 5.681, 24.42], [7.052, 8.572, 16.778], [9.556, 5.639, 19.168], [3.221, 9.18, 22.947], [7.104, 9.182, 24.418], [5.809, 7.429, 24.048], [0.557, 3.926, 24.049], [4.331, 0.431, 22.663], [1.803, 7.431, 22.461], [0.556, 7.427, 24.048], [9.566, 9.457, 17.073], [9.006, 3.877, 15.413], [0.559, 0.426, 24.05], [8.472, 9.179, 22.946], [8.232, 3.945, 18.907], [5.634, 5.73, 20.425], [9.583, 0.428, 22.662], [4.26, 2.233, 19.226], [7.054, 7.427, 22.461], [5.398, 3.875, 18.751], [1.855, 9.178, 24.42], [0.456, 5.63, 20.608], [7.105, 5.682, 24.421], [9.781, 2.13, 17.193], [2.929, 9.221, 20.686], [6.801, 3.959, 20.328], [2.168, 9.045, 16.806], [8.158, 2.222, 20.844], [1.478, 7.478, 20.394], [1.578, 3.913, 20.394], [3.22, 5.683, 22.947], [5.806, 0.429, 24.049], [4.663, 9.179, 24.474], [7.101, 2.178, 24.418], [4.07, 5.546, 18.98], [9.514, 9.363, 19.193], [9.914, 5.677, 24.472], [1.804, 3.93, 22.464], [3.6, 5.564, 16.899], [8.47, 2.176, 22.948], [8.471, 5.678, 22.946], [4.661, 2.183, 24.475], [8.191, 9.069, 20.736], [2.893, 3.837, 18.888], [5.366, 7.262, 18.32], [9.581, 3.925, 22.663], [8.204, 5.722, 20.837], [3.221, 2.182, 22.946], [7.053, 0.429, 22.462], [0.239, 0.462, 18.861], [5.806, 3.931, 24.05], [9.452, 2.198, 19.25], [7.051, 3.931, 22.464], [5.674, 2.207, 20.661], [1.804, 0.432, 22.462], [9.582, 7.428, 22.66], [6.769, 7.381, 20.41], [8.167, 0.509, 18.946], [0.274, 5.807, 17.433], [6.712, 0.415, 20.308], [2.966, 5.638, 20.786], [4.332, 7.431, 22.66], [9.913, 9.177, 24.473], [1.627, 0.471, 20.393], [0.441, 2.18, 20.667], [0.136, 3.946, 16.589], [5.708, 9.084, 20.308], [8.368, 1.634, 15.559], [1.962, 6.857, 16.422], [2.994, 2.147, 20.846], [8.161, 9.908, 14.853], [8.516, 10.062, 12.594], [0.555, 5.46, 15.004], [7.847, 6.945, 18.614], [5.114, 5.097, 15.076], [9.096, 5.728, 14.224], [7.893, 1.583, 13.405], [1.3, 2.089, 13.707], [9.02, 7.38, 15.532], [0.444, 9.311, 20.672], [4.063, 9.237, 18.727], [0.202, 3.839, 18.804], [1.247, 0.507, 16.738], [6.168, 3.231, 14.454], [10.47, 0.905, 14.958], [2.692, 7.213, 18.773], [3.499, 6.692, 14.494], [5.382, 0.614, 18.718], [1.56, 2.86, 15.836]]}, "run_times": ["melt and quench of 2 cells with the learned potential PET-MAD, 64 runs (166 atoms): 2,301 to 6,951 s each on 4 vCPUs (AMD EPYC, Intel Xeon).", "r²SCAN relaxation in VASP, 128 runs (166 atoms): 1,410 to 22,341 s each on 16 vCPUs (AMD EPYC, Intel Xeon).", "HSE06 single point in VASP, 4 runs (166 atoms): 1,555 to 2,785 s each on 16 vCPUs (AMD EPYC, Intel Xeon)."]}